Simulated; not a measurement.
{"molecule": "Mo(C2Me2)(CO)4", "what": "How (2-butyne)tetracarbonylmolybdenum ionises, takes up an electron and breaks into ions, in the gas", "formula": "C8H6MoO4", "ligands": {"C2Me2": "2-butyne", "CO": "carbonyl"}, "about": "Each species is calculated as one molecule in vacuum, in its lowest form found. Molecules are chosen to fill series, and some have never been made.", "series": ["The ions of M(C2Me2)(CO)4, in the gas", "The ions of Mo(CO)4L (L neutral), in the gas", "Ions by the loss of C2Me2 from M(C2Me2)(CO)4, in the gas", "Ions by the loss of L from Mo(CO)4L (L neutral), in the gas", "Ions by the loss of CO from M(C2Me2)(CO)4, in the gas", "Ions by the loss of CO from Mo(CO)4L (L neutral), in the gas"], "method": {"program": "PySCF 2.15.1, with density fitting. Our own code converges most of its orbitals, by direct minimisation, moves the atoms, and does some of its sums in a faster order.", "structures": "Relaxed in ωB97X-D3(BJ) and def2-TZVP (def2-SVP on C and H past 12 atoms), with core potentials beyond Kr, and with diffuse s and p functions for an anion. Differences of its forces gave the harmonic vibrations. Hirshfeld's charges and spins rest on spherical, spin-restricted Hartree–Fock atoms in their ground configurations, with fractional fillings.", "search": "A neutral's shapes, conformers and spins were searched with the learned potential OrbMol-v2, and then with DFT. Each ion was relaxed in its likely spins, first in def2-SVP, from the neutral's structure, from forms that the potential proposed and, with up to 8 atoms, from stretched and bent ones. It's the lowest form that any start reached, even if its bonds changed. Other isomers weren't searched for, and may lie lower.", "energies": "Differences of single points on those structures, with all electrons and scalar relativity (X2C), in x2c-TZVPPall with diffuse s, p and d functions (on H, x2c-TZVPall with a diffuse s). Each electronic state is the lowest found in ωB97X-D3(BJ), and the other methods start from it. Open shells are unrestricted, and so is a singlet where that was found to lower it. The main method is ωB97M-V, whose VV10 term is added after convergence, and B2GP-PLYP is a double hybrid. Each species has the spin that is lowest in ωB97M-V, unless all three other functionals put another lower. PBE0, and r²SCAN more so, tend to spread a hole or an extra electron too widely, which makes such ions too stable. An anion counts only if it holds its electron, in ωB97M-V and at its own structure, since the energy of one that doesn't depends on the basis.", "shared_terms": "Every method's value includes the same spin–orbit shift, from two-component X2C with Boettger's screening, in a split-valence basis, with 30% exact and 70% non-collinear Slater exchange, whose spin part is scaled where a transition metal's spin would otherwise change. In tests that scaling itself lowered a state by up to 0.14 eV (2% of an ionisation energy), and which states had it isn't recorded. The shift can also miss much of a degenerate level's lowering, which matters most in small radicals of heavy metals. Adiabatic values and thresholds are for 0 K, with the same unscaled zero-point energies. Vertical ones have none. An affinity is positive where the anion lies below the neutral.", "neutrals_whose_search_was_refined_in_PBE0-D3(BJ)_in_dft": ["Mo(C2Me2)(CO)4", "Mo(CO)4", "MeC≡CMe", "CO"]}, "checks_against_measurements": ["On 24 measured vertical ionisation energies of transition metals' compounds (d⁰ and d¹⁰ halides and oxides, metallocenes and two carbonyls), ωB97M-V is off by a mean of 0.22 eV (2.3%), which passes the limit of 5% that was set beforehand, as do its trends. It had no case like this one, so this counts as unchecked.", "On 23 measured adiabatic ionisation energies of transition metals' compounds (small oxides, carbonyls, Cp compounds and three monofluorides), ωB97M-V is off by a mean of 0.22 eV (2.9%), which passes the limit of 5% that was set beforehand, as do its trends. It had no case like this one, so this counts as unchecked.", "On 36 measured adiabatic electron affinities of transition metals' compounds (mostly oxides and carbonyls, with only two halides), ωB97M-V is off by a mean of 0.20 eV (9.8%), which passes the limit of 12% that was set beforehand, as do its trends. It had no case like this one, so this counts as unchecked.", "On 14 measured vertical detachment energies (two thirds of them of metal halides' closed-shell anions), ωB97M-V is off by a mean of 0.13 eV (2.7%), but that is too few to judge. It gave no value for 1 more. Its mean signed error is -2.0%, and its largest is 0.22 eV. Its differences between related molecules are 17% off, and 5 of the 5 that are clearly not zero have the right sign. The other methods' mean errors are PBE0-D3(BJ) 11.1% on 14, r²SCAN-D4 15.0% on 14, B2GP-PLYP-D3(BJ) 5.4% on 14, CCSD(T) 1.2% on 14.", "On 16 measured thresholds of dissociative ionisation (of halomethanes, three hydrides and three carbonyls), ωB97M-V is off by a mean of 0.25 eV (2.1%), which passes the limit of 3% that was set beforehand, as do its trends. It had no case like this one, so this counts as unchecked.", "Vertical affinities and the other thresholds have no check of their own."], "check_of_the_search": "120 of these molecules, of up to 25 atoms, were drawn at random and calculated again from other starts, with twice the search. Of 63 main-group ones, 59 kept their ionisation energies and adiabatic affinity within 0.05 eV (about 0.5% of an ionisation energy), and in 1 a value changed by over 0.2 eV or only one search found the ion. Of 57 with a transition metal, 54 kept their ionisation energies and adiabatic affinity within 0.05 eV (about 0.5% of an ionisation energy), and in none a value changed by over 0.2 eV or only one search found the ion.", "check_in_a_second_code": "Psi4 1.11 repeated ωB97M-V's single points for 56 small molecules drawn at random, from its own first guess and with no search for the electronic state. Of 99 adiabatic ionisation energies and affinities, 88 agree within 0.02 eV (about 0.2% of an ionisation energy, or 1% of an affinity), and 9 differ by over 0.1 eV. In 8 of those Psi4's total energies are the higher, as they would be if it stopped in a higher state. The median difference is 0.3 meV. ", "doubts": ["Some of these results are doubtful; see the notes after them."], "ionisation": {"vertical_ionisation_energy": {"eV": {"ωB97M-V": 7.4, "PBE0-D3(BJ)": 7.54, "r²SCAN-D4": 7.56, "B2GP-PLYP-D3(BJ)": 7.61}, "agreement": "They agree on its sign, and span 0.21 eV (3% of ωB97M-V's).", "of_which_eV": {"spin–orbit": 0.0}}, "adiabatic_ionisation_energy": {"eV": {"ωB97M-V": 7.08, "PBE0-D3(BJ)": 7.33, "r²SCAN-D4": 7.42, "B2GP-PLYP-D3(BJ)": 7.4}, "agreement": "They agree on its sign, and span 0.34 eV (5% of ωB97M-V's).", "of_which_eV": {"zero-point": -0.01, "spin–orbit": 0.0}}, "the_ion's_relaxation_from_the_neutral's_structure_in_ωB97M-V_eV": -0.31, "the_orbital_that_is_emptied_in_ωB97M-V": {"percent_on": {"Mo 4d": 49, "C 2p": 25, "O 2p": 19}, "rms_radius_Å": 1.9, "without_that_electron_it_is_a": "doublet"}}, "attachment": {"vertical_electron_affinity": {"eV": {"ωB97M-V": 0.42, "PBE0-D3(BJ)": 0.61, "r²SCAN-D4": 0.67, "B2GP-PLYP-D3(BJ)": 0.47}, "agreement": "They agree on its sign, and span 0.25 eV (60% of ωB97M-V's).", "of_which_eV": {"spin–orbit": 0.0}}, "adiabatic_electron_affinity": {"eV": {"ωB97M-V": 0.71, "PBE0-D3(BJ)": 0.91, "r²SCAN-D4": 1.02, "B2GP-PLYP-D3(BJ)": 0.78}, "agreement": "They agree on its sign, and span 0.31 eV (44% of ωB97M-V's).", "of_which_eV": {"zero-point": 0.08, "spin–orbit": 0.0}}, "anion's_vertical_detachment_energy": {"eV": {"ωB97M-V": 1.56, "PBE0-D3(BJ)": 1.73, "r²SCAN-D4": 1.75, "B2GP-PLYP-D3(BJ)": 1.59}, "agreement": "They agree on its sign, and span 0.19 eV (12% of ωB97M-V's).", "of_which_eV": {"spin–orbit": 0.0}}, "the_ion's_relaxation_from_the_neutral's_structure_in_ωB97M-V_eV": -0.21, "the_extra_electron's_orbital_in_the_relaxed_anion_in_ωB97M-V": {"percent_on": {"C 2p": 37, "Mo 4d": 35, "O 2p": 15, "C 2s": 5, "beyond the free atoms' filled and partly filled shells": 5}, "rms_radius_Å": 2.2, "without_that_electron_it_is_a": "singlet"}}, "breaking": {"a_threshold_is": "The least energy that an electron has to bring, for two parts at rest in their lowest forms. An ion can appear later than that, since no barrier or rate of breaking is calculated, and attachment happens only at the molecule's resonances, which aren't calculated either. A negative threshold means that the step gives out energy. To break a bond into neutrals or an ion pair, an electron usually has to excite the molecule first, which can take several eV more than the energy given. Only the breaks that are listed were calculated, and another, such as one within a ligand or the loss of H2 or HX, may need less.", "breaks": [{"parts": [{"species": "Mo(CO)4", "name": "tetracarbonylmolybdenum", "spins": {"Mo(CO)4": "singlet"}, "notes": ["Its ions weren't calculated here."]}, {"species": "MeC≡CMe", "name": "2-butyne", "spins": {"MeC≡CMe": "singlet", "MeC≡CMe⁺": "doublet"}, "in_ωB97M-V_eV": {"adiabatic ionisation energy": 9.22}, "notes": ["No form of MeC≡CMe⁻ was found that holds its electron and lies less than 1 eV above MeC≡CMe, in ωB97X-D3(BJ) and without zero-point energy."]}], "thresholds": [{"bond dissociation energy at 0 K": "Mo(C2Me2)(CO)4 → Mo(CO)4 + MeC≡CMe", "eV": {"ωB97M-V": 1.75, "PBE0-D3(BJ)": 1.81, "r²SCAN-D4": 1.77, "B2GP-PLYP-D3(BJ)": 1.85}, "agreement": "They agree on its sign, and span 0.10 eV (6% of ωB97M-V's).", "of_which_eV": {"zero-point": -0.05, "spin–orbit": 0.0}}, {"dissociative ionisation": "e⁻ + Mo(C2Me2)(CO)4 → Mo(CO)4 + MeC≡CMe⁺ + 2 e⁻", "eV": {"ωB97M-V": 10.97, "PBE0-D3(BJ)": 10.93, "r²SCAN-D4": 10.75, "B2GP-PLYP-D3(BJ)": 11.2}, "agreement": "They agree on its sign, and span 0.45 eV (4% of ωB97M-V's).", "of_which_eV": {"zero-point": -0.16, "spin–orbit": 0.0}, "dissociation_energy_of_Mo(C2Me2)(CO)4⁺_into_these_in_ωB97M-V_eV": 3.9}]}, {"parts": [{"species": "Mo(C2Me2)(CO)3", "name": "(2-butyne)tricarbonylmolybdenum", "spins": {"Mo(C2Me2)(CO)3": "singlet", "Mo(C2Me2)(CO)3⁺": "doublet", "Mo(C2Me2)(CO)3⁻": "doublet"}, "in_ωB97M-V_eV": {"adiabatic ionisation energy": 6.92, "adiabatic electron affinity": 1.68}}, {"species": "CO", "name": "carbon monoxide", "spins": {"CO": "singlet", "CO⁺": "doublet"}, "in_ωB97M-V_eV": {"adiabatic ionisation energy": 14.21}, "notes": ["No form of CO⁻ was found that holds its electron and lies less than 1 eV above CO, in ωB97X-D3(BJ) and without zero-point energy."]}], "thresholds": [{"bond dissociation energy at 0 K": "Mo(C2Me2)(CO)4 → Mo(C2Me2)(CO)3 + CO", "eV": {"ωB97M-V": 1.59, "PBE0-D3(BJ)": 1.77, "r²SCAN-D4": 1.78, "B2GP-PLYP-D3(BJ)": 1.77}, "agreement": "They agree on its sign, and span 0.19 eV (12% of ωB97M-V's).", "of_which_eV": {"zero-point": -0.1, "spin–orbit": 0.0}}, {"dissociative ionisation": "e⁻ + Mo(C2Me2)(CO)4 → Mo(C2Me2)(CO)3⁺ + CO + 2 e⁻", "eV": {"ωB97M-V": 8.52, "PBE0-D3(BJ)": 8.92, "r²SCAN-D4": 9.0, "B2GP-PLYP-D3(BJ)": 9.02}, "agreement": "They agree on its sign, and span 0.50 eV (6% of ωB97M-V's).", "of_which_eV": {"zero-point": -0.11, "spin–orbit": 0.0}, "dissociation_energy_of_Mo(C2Me2)(CO)4⁺_into_these_in_ωB97M-V_eV": 1.44}, {"dissociative ionisation": "e⁻ + Mo(C2Me2)(CO)4 → Mo(C2Me2)(CO)3 + CO⁺ + 2 e⁻", "eV": {"ωB97M-V": 15.81, "PBE0-D3(BJ)": 15.75, "r²SCAN-D4": 15.61, "B2GP-PLYP-D3(BJ)": 15.8}, "agreement": "They agree on its sign, and span 0.20 eV (1% of ωB97M-V's).", "of_which_eV": {"zero-point": -0.09, "spin–orbit": 0.0}, "dissociation_energy_of_Mo(C2Me2)(CO)4⁺_into_these_in_ωB97M-V_eV": 8.73}, {"dissociative attachment": "e⁻ + Mo(C2Me2)(CO)4 → Mo(C2Me2)(CO)3⁻ + CO", "eV": {"ωB97M-V": -0.08, "PBE0-D3(BJ)": -0.01, "r²SCAN-D4": -0.09, "B2GP-PLYP-D3(BJ)": -0.02}, "agreement": "They leave its sign open, as one is within 0.05 eV of zero, and span 0.08 eV (100% of ωB97M-V's).", "of_which_eV": {"zero-point": -0.15, "spin–orbit": 0.0}, "dissociation_energy_of_Mo(C2Me2)(CO)4⁻_into_these_in_ωB97M-V_eV": 0.62}, {"ion pair": "e⁻ + Mo(C2Me2)(CO)4 → Mo(C2Me2)(CO)3⁻ + CO⁺ + e⁻", "eV": {"ωB97M-V": 14.13, "PBE0-D3(BJ)": 13.96, "r²SCAN-D4": 13.75, "B2GP-PLYP-D3(BJ)": 14.01}, "agreement": "They agree on its sign, and span 0.38 eV (3% of ωB97M-V's).", "of_which_eV": {"zero-point": -0.14, "spin–orbit": 0.0}}]}], "notes": ["Some or all of the channels that give an ion of Mo(CO)4 are missing here, and they may need much less than those given."]}, "structures": [{"species": "Mo(C2Me2)(CO)4", "spin": "singlet", "in_ωB97X-D3(BJ)": {"parts": [{"part": "Mo", "count": 1, "Hirshfeld_charge_e": 0.28}, {"part": "C2Me2", "count": 1, "distances_Å": {"Mo–C": [2.099, 2.099]}, "Hirshfeld_charge_e": -0.06}, {"part": "CO", "count": 2, "distances_Å": {"Mo–C": 1.999}, "Hirshfeld_charge_e": -0.09}, {"part": "CO", "count": 2, "distances_Å": {"Mo–C": 2.049}, "Hirshfeld_charge_e": -0.02}], "angles_degrees": {"C–Mo–C": [85, 86, 98, 166], "C–Mo–C2Me2": [97, 131]}, "zero_point_energy_eV": 3.274, "atoms_Å": "Mo 0.000 0.000 0.000; C -1.267 -2.437 2.035; C -0.442 -1.810 0.966; C 0.451 -2.049 0.056; C 1.281 -3.118 -0.565; H -1.054 -1.972 3.010; H -1.073 -3.519 2.111; H -2.339 -2.286 1.833; H 2.351 -2.884 -0.461; H 1.089 -4.098 -0.099; H 1.069 -3.195 -1.642; C -1.096 1.003 -1.337; O -1.770 1.492 -2.127; C 1.092 1.536 0.663; O 1.765 2.353 1.107; C -1.398 0.614 1.367; O -2.179 0.946 2.130; C 1.399 -0.143 -1.490; O 2.183 -0.237 -2.314"}}, {"species": "Mo(C2Me2)(CO)4⁺", "spin": "doublet", "⟨S²⟩_in_ωB97M-V": 0.75, "spins_relaxed": ["doublet", "quartet"], "starts_relaxed": {"by the learned potential": 28, "by DFT": 3}, "in_ωB97X-D3(BJ)": {"parts": [{"part": "Mo", "count": 1, "Hirshfeld_charge_e": 0.43, "Hirshfeld_spin": 0.59}, {"part": "C2Me2", "count": 1, "distances_Å": {"Mo–C": [2.063, 2.063]}, "Hirshfeld_charge_e": 0.15, "Hirshfeld_spin": 0.04}, {"part": "CO", "count": 2, "distances_Å": {"Mo–C": 2.095}, "Hirshfeld_charge_e": 0.12, "Hirshfeld_spin": 0.15}, {"part": "CO", "count": 2, "distances_Å": {"Mo–C": 2.08}, "Hirshfeld_charge_e": 0.09, "Hirshfeld_spin": 0.03}], "angles_degrees": {"C–Mo–C": [87, 107, 171], "C–Mo–C2Me2": [94, 126, 127]}, "zero_point_energy_eV": 3.263, "atoms_Å": "Mo 0.000 0.000 0.000; C -1.175 -2.326 2.158; C -0.369 -1.733 1.057; C 0.539 -1.985 0.160; C 1.417 -3.045 -0.405; H -0.996 -1.791 3.103; H -0.915 -3.385 2.297; H -2.250 -2.253 1.933; H 2.476 -2.760 -0.319; H 1.263 -3.994 0.128; H 1.200 -3.200 -1.472; C -1.258 0.757 -1.494; O -1.973 1.071 -2.309; C 1.140 1.616 0.700; O 1.800 2.419 1.140; C -1.457 0.551 1.378; O -2.248 0.818 2.139; C 1.442 -0.250 -1.476; O 2.229 -0.418 -2.270"}}, {"species": "Mo(C2Me2)(CO)4⁻", "spin": "doublet", "⟨S²⟩_in_ωB97M-V": 0.77, "spins_relaxed": ["doublet", "quartet"], "starts_relaxed": {"by the learned potential": 27, "by DFT": 3}, "in_ωB97X-D3(BJ)": {"parts": [{"part": "Mo", "count": 1, "Hirshfeld_charge_e": 0.25, "Hirshfeld_spin": 0.33}, {"part": "C2Me2", "count": 1, "distances_Å": {"Mo–C": [2.122, 2.123]}, "Hirshfeld_charge_e": -0.35, "Hirshfeld_spin": 0.14}, {"part": "CO", "count": 2, "distances_Å": {"Mo–C": 1.997}, "Hirshfeld_charge_e": -0.29, "Hirshfeld_spin": 0.3}, {"part": "CO", "count": 2, "distances_Å": {"Mo–C": 2.025}, "Hirshfeld_charge_e": -0.16, "Hirshfeld_spin": -0.03}], "angles_degrees": {"C–Mo–C": [83, 127, 149], "C–Mo–C2Me2": [105, 106, 117]}, "zero_point_energy_eV": 3.197, "atoms_Å": "Mo 0.000 0.000 0.000; C -1.260 -2.495 2.028; C -0.445 -1.834 0.972; C 0.450 -2.073 0.062; C 1.265 -3.171 -0.529; H -1.062 -2.038 3.012; H -1.059 -3.580 2.102; H -2.336 -2.355 1.829; H 2.341 -2.952 -0.426; H 1.063 -4.151 -0.056; H 1.065 -3.261 -1.610; C -1.303 0.550 -1.409; O -2.026 0.985 -2.221; C 1.295 1.185 0.953; O 2.011 1.972 1.443; C -1.341 0.872 1.241; O -2.110 1.348 1.960; C 1.338 0.174 -1.512; O 2.105 0.258 -2.372"}}], "notes_on_the_results": {"doubts": ["ωB97M-V lies 0.40 eV outside the other functionals' range for e⁻ + Mo(C2Me2)(CO)4 → Mo(C2Me2)(CO)3⁺ + CO + 2 e⁻, so the main value is unsure. In smaller compounds of transition metals where it did so, CCSD(T) usually lay towards the others."]}, "run_times": ["ωB97X-D3(BJ) relaxations of a neutral species, with its vibrations, and its single points in four functionals and with spin–orbit coupling, and its ions at that structure, its Hartree–Fock orbitals and its dipole in small fields, in PySCF, 2 runs (17 to 19 atoms): 1,519 to 2,043 s each on 16 vCPUs (AMD EPYC, Intel Xeon).", "search over the ions' shapes, conformers and spins, with the learned potential OrbMol-v2, 3 runs (10 to 19 atoms): 36 to 148 s each on 4 vCPUs (AMD EPYC).", "ωB97X-D3(BJ) relaxations of a cation, with its vibrations, and its single points in four functionals and with spin–orbit coupling, in PySCF, 2 runs (17 to 19 atoms): 1,756 to 2,062 s each on 16 vCPUs (AMD EPYC).", "ωB97X-D3(BJ) relaxations of an anion, with its vibrations, and its single points in four functionals and with spin–orbit coupling, in PySCF, 2 runs (17 to 19 atoms): 1,740 to 2,444 s each on 16 vCPUs (AMD EPYC).", "ωB97X-D3(BJ) relaxations of a neutral species, with its vibrations, and its single points in four functionals and with spin–orbit coupling, in PySCF (9 atoms): 640 s on 8 vCPUs (AMD EPYC).", "ωB97X-D3(BJ) relaxations of a neutral species, with its vibrations, and its single points in four functionals and with spin–orbit coupling, and its ions at that structure, its Hartree–Fock orbitals and its dipole in small fields, in PySCF, 2 runs (2 to 10 atoms): 21 to 196 s each on 4 vCPUs (AMD EPYC).", "ωB97X-D3(BJ) relaxations of a cation, with its vibrations, and its single points in four functionals and with spin–orbit coupling, in PySCF, 2 runs (2 to 10 atoms): 26 to 349 s each on 4 vCPUs (AMD EPYC).", "ωB97X-D3(BJ) relaxations of an anion, in PySCF, 2 runs (2 to 10 atoms): 14 to 78 s each on 4 vCPUs (AMD EPYC).", "search over shapes, conformers and spins, with the learned potential OrbMol-v2 (17 atoms): 122 s on 4 vCPUs (AMD EPYC)."]}